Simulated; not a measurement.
{"property": "migration barrier of a dopant or an impurity", "host": "LaAlO3", "host_structure": "rhombohedral", "guest": "As", "defect": "interstitial As", "charge": -1, "unpaired_electrons": 0, "choice_of_charge": "A rough first look in r²SCAN tried the charges +5, +3, +1 and −1. This one was taken as the lowest of those over part of the gap. It needn't be the stable one at a given Fermi level.", "definition": "The highest point of the lowest path that was found on which the guest can travel without end in at least one direction, counted from the defect's lowest form (a form is a relaxed local minimum), at a fixed charge and spin. As for diffusion in equilibrium, the path needn't pass through that form, though a guest that starts there has to get out of it first. The guest may take a host atom's site while that atom stays beside it (within 3.3 Å for the lowest form, unless the path has a lower one, and about 4.7 Å on the way, or 0.3 Å more in the larger cell). It leaves out the energy to form the defect, and any trapping at others.", "method": "Plane-wave PAW DFT in our DFT code, on the host's r²SCAN lattice, with the supercell fixed and all atoms free. Forms were relaxed from many starts and joined by climbing-image elastic bands, in r²SCAN at 420 eV, in 80 sites with one mean-value k-point. The search then went on from its low forms and hops in 270 sites with the Γ point. In all it took 163 relaxations and 119 bands in r²SCAN. r²SCAN's barrier is from single points on the deciding structures, at 520 eV with one mean-value k-point. HSE06's adds to each of those the change from r²SCAN to HSE06 in the 80-site cell, where both relaxed the forms and the bands. HSE06 had no search of its own. The barrier has no spin polarisation. Single points at 420 eV, with the searches' k-points, then tested the lowest form and the highest saddle against r²SCAN's triplet and, if that lay under 2.5 eV above, against a start with opposite spins. Warnings about magnetism can come from those. A charged cell has a uniform background, and no correction, which would nearly cancel in a barrier. There is no zero-point, thermal, spin–orbit or added dispersion term.", "known_errors": "Against measured barriers of interstitials, r²SCAN missed 13 in covalent semiconductors, mostly silicon, by 0.11 eV on average (at worst 0.75 too low); 5 of H, Li and He in TiO₂, SnO₂ and In₂O₃ by 0.42 eV on average (at worst 1.15 too low); and 10 loosely measured ones, most in nitrides, by 0.43 eV on average (at worst 1.15 too low). HSE06 did about as well. None was of a halogen or in HfO₂, ZrO₂ or Al₂O₃, and a measured barrier can include trapping or be along a harder direction. The search can miss a lower form or path. A second one, with other random starts and twice the effort, moved 3 of 97 barriers by over 0.1 eV. VASP, on the same structures, came within 0.02 eV of 18 r²SCAN barriers of closed-shell defects in hosts with a gap, on average, and 0.11 at worst.", "doubts": ["Some of these results are doubtful; see the notes after them."], "migration_barrier_eV": {"r2SCAN": 0.96, "HSE06": 0.92}, "r2SCAN_barrier_is_for_travel": "in all three dimensions, to within about 0.05 eV", "directions": {"about": "These are r²SCAN's as relaxed, and those by extent count from form A. Directions and planes are in the conventional cell, and stand for their equivalents, which together may span more dimensions than one path does. All but the lowest had a lighter search, and so are upper bounds.", "r2SCAN_barriers_by_extent_of_travel_eV": {"within the (0 0 1) plane": 0.94, "in all three dimensions": 0.94}}, "path": {"about": "Structures and energies here are r²SCAN's as relaxed, before the final single points, and energies count from form A. A letter stands for all of a form's copies by symmetry, and a hop may be taken either way. Up to five of the lowest forms are listed, with those on the path. Other atoms than those named may lie well off their sites.", "forms": {"A": {"r2SCAN_energy_eV": 0.0, "is": "As on a site of O, with a displaced O atom 1.8 Å from it. Nearest to the guest are 1 O at 1.79 Å."}, "B": {"r2SCAN_energy_eV": 0.02, "is": "As 0.5 Å from a site of O, with a displaced O atom 1.8 Å from it. Nearest to the guest are 1 O at 1.79 Å and 1 Al at 2.17 Å."}, "C": {"r2SCAN_energy_eV": 0.04, "is": "As 0.5 Å from a site of O, with a displaced O atom 1.8 Å from it. Nearest to the guest are 1 O at 1.79 Å and 1 Al at 2.17 Å."}, "D": {"r2SCAN_energy_eV": 0.04, "is": "As 0.4 Å from a site of O, with a displaced O atom 1.8 Å from it. Nearest to the guest are 1 O at 1.79 Å and 1 Al at 2.17 Å."}, "E": {"r2SCAN_energy_eV": 0.04, "is": "As on a site of O, with a displaced O atom 1.8 Å from it. Nearest to the guest are 1 O at 1.79 Å and 1 Al at 2.18 Å."}, "F": {"r2SCAN_energy_eV": 0.06, "is": "As 0.3 Å from a site of O, with a displaced O atom 1.8 Å from it. Nearest to the guest are 1 O at 1.79 Å."}, "G": {"r2SCAN_energy_eV": 0.06, "is": "As 0.3 Å from a site of O, with a displaced O atom 1.8 Å from it. Nearest to the guest are 1 O at 1.79 Å and 1 Al at 2.18 Å."}}, "hops": [{"hop": 1, "between": ["A", "B"], "largest_moves": "O by 1.0 Å and As by 0.5 Å", "r2SCAN_energies_along_it_eV": [0.0, 0.09, 0.23, 0.09, 0.02]}, {"hop": 2, "between": ["B", "E"], "largest_moves": "As by 2.0 Å, O by 1.3 Å and O by 1.3 Å", "r2SCAN_energies_along_it_eV": [0.02, 0.15, 0.64, 0.93, 0.68, 0.22, 0.04], "is_the_highest": true}, {"hop": 3, "between": ["E", "F"], "largest_moves": "O by 1.0 Å and As by 0.6 Å", "r2SCAN_energies_along_it_eV": [0.04, 0.1, 0.27, 0.09, 0.06]}, {"hop": 4, "between": ["F", "G"], "largest_moves": "O by 1.1 Å and As by 0.6 Å", "r2SCAN_energies_along_it_eV": [0.06, 0.08, 0.27, 0.08, 0.06]}, {"hop": 5, "between": ["G", "C"], "largest_moves": "O by 1.6 Å and As by 0.6 Å", "r2SCAN_energies_along_it_eV": [0.06, 0.08, 0.08, 0.35, 0.94, 0.19, 0.04]}, {"hop": 6, "between": ["C", "D"], "largest_moves": "As by 1.9 Å, O by 1.1 Å and O by 1.1 Å", "r2SCAN_energies_along_it_eV": [0.04, 0.18, 0.65, 0.88, 0.72, 0.36, 0.07, 0.04]}, {"hop": 7, "between": ["D", "G"], "largest_moves": "O by 0.4 Å, O by 0.4 Å, O by 0.4 Å, O by 0.3 Å, O by 0.3 Å and O by 0.3 Å", "r2SCAN_energies_along_it_eV": [0.04, 0.1, 0.1, 0.11, 0.06]}, {"hop": 8, "between": ["C", "A"], "largest_moves": "O by 1.1 Å and As by 0.6 Å", "r2SCAN_energies_along_it_eV": [0.04, 0.06, 0.05, 0.24, 0.0]}], "a_sequence_of_hops_that_repeats": [1, 2, 3, 4, 5, 6, 7, 5, 6, 7, 5, 8], "at_the_highest_saddle": "Nearest to the guest are 2 O at 2.01 to 2.04 Å and 1 Al at 2.14 Å."}, "r2SCAN_as_relaxed_by_sites_in_the_supercell_eV": {"80": 1.29, "270": 0.94, "80, for the larger cell's form and saddle": 1.16}, "structures": {"about": "The cells are the host's r²SCAN ones. The atoms are those within 4.5 Å of the guest, in Å from it, as r²SCAN relaxed them. The saddle needn't lie beside the lowest form.", "space_group": "R-3c (167)", "conventional_cell_ang": [[5.368, 0.0, 0.0], [-2.684, 4.649, 0.0], [0.0, 0.0, 13.11]], "supercell_ang": [[-8.052, -4.649, 13.11], [-8.052, 4.649, -13.11], [0.0, -9.297, -13.11]], "lowest_form": ["As 0.00 0.00 0.00", "O 0.03 -1.44 -1.05", "Al 1.64 -0.71 1.36", "Al -1.53 1.12 -1.22", "O 1.26 0.94 2.33", "O -1.17 2.56 0.02", "La -1.54 -2.35 0.23", "La 1.59 -0.49 -2.35", "La -1.35 1.00 2.34", "O 2.90 0.27 0.23", "O -0.05 1.75 -2.34", "La 1.44 2.56 0.06", "O -2.92 0.41 -0.05", "O 0.28 -1.62 2.45", "O 1.86 -2.30 0.35", "O -1.74 -0.37 -2.39", "O -2.52 -1.21 2.22", "O 2.72 1.81 -2.06", "O 0.10 -3.19 -2.41", "O 2.94 -1.16 2.46", "O -2.70 2.07 -2.12", "Al 1.40 -3.66 -1.01", "Al -1.30 -2.10 -3.21", "O 0.10 3.39 2.26", "Al -1.25 -2.15 3.39", "Al -4.02 -0.55 1.14", "O 0.00 -4.32 0.10", "Al 4.12 0.96 -1.00", "Al 1.36 2.56 -3.25", "Al 1.40 2.50 3.34", "Al -1.30 4.06 1.13", "O 0.00 -1.21 -4.28", "O -2.58 -3.00 -2.11", "O -3.95 -2.13 0.06"], "highest_saddle": ["As 0.00 0.00 0.00", "O 0.85 1.79 0.37", "O -1.29 -1.56 0.26", "Al -1.10 0.64 1.72", "La 2.27 -1.34 0.20", "La -0.94 0.55 -2.42", "O 0.24 -0.46 2.78", "O -2.28 1.62 0.49", "O 0.45 -1.90 -2.15", "O 2.08 0.45 -2.01", "Al 1.98 2.08 -0.98", "Al -0.81 -2.76 -0.97", "O -0.70 2.03 2.63", "O 0.66 -3.33 0.14", "O 0.50 2.66 -2.10", "O -2.43 -0.19 2.42", "La -0.80 -2.64 2.34", "La -0.77 3.55 0.17", "La 1.90 2.01 2.42", "O 3.42 1.39 0.12", "La -3.54 -1.08 0.18", "O -2.24 -2.09 -2.11", "Al 1.88 -1.09 -3.09", "O 3.10 -0.24 2.29", "O -3.36 0.40 -1.91", "O 1.97 -2.67 2.42", "Al 1.85 -1.09 3.52", "O -2.20 2.83 -2.04", "Al -3.51 2.04 -0.86", "O 3.19 -2.05 -2.01", "O 2.01 3.80 -0.04", "O 0.62 -0.15 -4.25", "O -2.09 -3.79 0.10"]}, "notes_on_the_results": {"doubts": ["r²SCAN's barrier changed by -0.35 eV from the smaller supercell to the larger, so it may not be converged in the cell's size."]}, "warnings_in_any_run_including_those_set_aside": {"cutoff_below_recommended": "The cutoff of 420 eV is below the recommended 500 eV.", "neb_end_point": "The last end point is at least 0.017 eV higher than another geometry on the same side of the energy maximum, so the barrier from this end point is underestimated.", "lost_moment": "An atom or the cell lost its initial magnetic moment."}, "run_times": ["a first look at one charge, with several r²SCAN relaxations side by side, in our DFT code (81 atoms): 161 s on 16 vCPUs (AMD EPYC).", "a stretch of the search, which is many r²SCAN relaxations and elastic bands, in our DFT code, 4 runs (81 to 271 atoms): 2,594 to 6,670 s each on 16 vCPUs (AMD EPYC).", "r²SCAN single point, in our DFT code, 2 runs (81 atoms): 16 to 39 s each on 16 vCPUs (AMD EPYC).", "r²SCAN single point, at the higher cutoff and on the finer mesh, in our DFT code, 8 runs (271 atoms): 86 to 120 s each on 16 vCPUs (AMD EPYC).", "relaxations in r²SCAN and then in HSE06, in our DFT code, 3 runs (81 atoms): 74 to 120 s each on 16 vCPUs (AMD EPYC, Intel Xeon).", "elastic bands in r²SCAN and then in HSE06, with their ends' relaxations, in our DFT code, 5 runs (81 atoms): 336 to 450 s each on 16 vCPUs (AMD EPYC).", "HSE06 single point, in our DFT code (81 atoms): 53 s on 16 vCPUs (AMD EPYC).", "r²SCAN single points that test a closed shell against spin-polarised states, in our DFT code (271 atoms): 301 s on 16 vCPUs (AMD EPYC).", "r²SCAN and HSE06 single points that test a closed shell against spin-polarised states, in our DFT code, 2 runs (81 atoms): 179 to 196 s each on 16 vCPUs (AMD EPYC)."]}